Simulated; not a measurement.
{"formula": "Rh2SbAs", "space_group": "Pmc2_1", "property": "electric field gradients and quadrupole couplings", "method": {"name": "r²SCAN", "program": "dft", "known_error": "In our tests on 74 crystals, 83 quadrupole couplings of various elements lay typically 10% from the measured ones, and within 25% four times in five, though small ones can be far off."}, "notes": ["The gradients are for atoms at rest. Vzz is the tensor's principal value of largest size. A coupling is the size of eQVzz/h, for the isotope's tabulated quadrupole moment Q (Stone, IAEA, INDC(NDS)-0833, 2021). A site's number counts its element's sites in the structure's order.", "Spin–orbit coupling is left out, which can move the gradients at and beside Sb. In our tests it moved some heavy elements' by next to nothing, and Bi's in Bi₂Se₃ by over half."], "caution": "Some of these results are doubtful; see the notes after them.", "structure": {"cell": {"a": 3.715, "b": 6.42, "c": 5.806}, "sites": [["Rh", "2a", 0, 0.0427, 0], ["Rh", "2b", 0.5, 0.4202, 0.015], ["Sb", "2a", 0, 0.3389, 0.689], ["As", "2b", 0.5, 0.1466, 0.2879]], "relaxed_in": "r²SCAN", "starting_structure": "a calculated one from the Open Quantum Materials Database"}, "values": {"sites": {"Rh1": {"Vzz_1e21_V_per_m2": -2.45, "asymmetry": 0.18}, "Rh2": {"Vzz_1e21_V_per_m2": 2.91, "asymmetry": 0.76}, "Sb": {"Vzz_1e21_V_per_m2": -11.8, "asymmetry": 0.95, "isotope": "121Sb", "quadrupole_coupling_size_MHz": 155, "highest_NQR_line_MHz": 41.5}, "As": {"Vzz_1e21_V_per_m2": 15.2, "asymmetry": 0.4, "Vzz_axis": "at 80° to its shortest bond (to Rh)", "isotope": "75As", "quadrupole_coupling_size_MHz": 115, "highest_NQR_line_MHz": 58.8}}}, "ground_state": {"method": "r²SCAN", "program": "dft", "energy_above_hull_meV_per_atom": 42, "magnetic_order": "none"}, "notes_on_the_results": {"notes": ["By Löwdin's projections, As's p orbital along the axis of Vzz holds 1.04 electrons, and the two across it 1.18 each on average. These counts move charge from anions to cations, so they compare only between sites with like neighbours, and to about 0.03 electron. In our tests an imbalance of under 0.2 electron followed the gradient poorly.", "At Rh1, Rh2 and Sb, a coarser mesh of k-points may change the gradient by up to a quarter, or by 0.04 × 10²¹ V/m² where it is small.", "Where the asymmetry is near 1, Vzz's sign and axis say little.", "The remaining notes are on the crystal's structure and ground state.", "Another structure of this formula, one from Alexandria in space group P2_1/c, lies 11 meV per atom below the crystal."]}, "run_times": {"this_property": ["r²SCAN single point with electric field gradients, 2 runs (8 atoms): 11 s (1,344 k-points) and 50 s (2,700 k-points) on 16 vCPUs.", "r²SCAN single point (8 atoms, 616 k-points): 89 s on 4 vCPUs (Intel Xeon).", "Together these used 22 vCPU-minutes."]}}